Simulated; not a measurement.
{"formula": "AgZnInSe3", "space_group": "Cm", "property": "point defect", "of": {"defect": "Sn on In's site"}, "method": {"name": "HSE06 supercell at one k-point, with the atoms held where r²SCAN+rVV10 left them after a search in PBEsol, and corrected for its size", "program": "VASP 6.6.1, with our DFT code for the band gap and the permittivities, and pydefect 0.10.1 for the correction", "known_error": "Twenty donors' levels were 0.13 eV from measured ones on average, but the eight deeper than 0.1 eV were 0.3 off and the worst 1.2."}, "notes": ["Charges from +1 to −1 were calculated, in a supercell of 48 atoms whose images lie 10.2 Å apart. There, at one mean-value k-point, away from Γ, VASP relaxed eleven defect structures with PBEsol, and then, with r²SCAN+rVV10, the best at each charge that the defect held. A relaxation stops, often at its first step in the second functional, once it is predicted to gain under 4 meV more in the first or 8 meV in the second, and that gain is counted. One that runs out of steps may have up to 50 meV left. The size correction (after Kumagai and Oba) uses a static permittivity of 9.7 to 10.5 by axis, from our DFT code's perturbation theory with r²SCAN. That functional gives this crystal a direct gap of only 0.42 eV, so the permittivity is a rough one, from a coarse k-mesh that avoids the points of high symmetry.", "Only the nearest neighbours are listed, so longer bonds may be left out.", "The remaining notes are on the crystal's structure and ground state.", "r²SCAN+rVV10 puts Cu's and Ag's filled d levels too high, so such a compound's gap is typically 0.6 to 1.1 eV too narrow, and can close."], "caution": "Some of these results are doubtful; see the notes after them.", "structure": {"cell": {"a": 13.861, "b": 4.132, "c": 5.985, "beta": 115.6}, "sites": [["Ag", "2a", 0, 0, 0], ["Zn", "2a", 0.3405, 0, 0.3465], ["In", "2a", 0.6696, 0, 0.6629], ["Se", "2a", 0.1792, 0, 0.9424], ["Se", "2a", 0.496, 0, 0.2661], ["Se", "2a", 0.8344, 0, 0.5642]], "relaxed_in": "r²SCAN+rVV10", "starting_structure": "a calculated one, made by putting other elements into a structure from the Materials Project or the Crystallography Open Database and relaxing it with the learned potential PET-OMat"}, "values": {"host_band_gap_eV": 0.95, "stable_charges": [1, 0], "further_charges_may_be_stable": true, "transition_levels": [{"charges": "+1/0", "above_valence_band_eV": null, "below_conduction_band_eV": null}]}, "ground_state": {"method": "r²SCAN+rVV10", "program": "our DFT code", "energy_above_hull_meV_per_atom": 18, "magnetic_order": "none"}, "notes_on_the_results": {"notes": ["VASP then ran HSE06 on three of the defect's structures and on the perfect cell, with the atoms held. Those are the states that were stable in r²SCAN or might become so, and the hybrid hasn't tested any other charge. The valence-band top is the perfect cell's highest level, moved by r²SCAN's step from its k-point to the true top, and the gap of 1.0 eV is HSE06's by our DFT code.", "As the Fermi level rises through the gap, the defect's charge goes from +1 to 0. (+1/0) isn't settled: at a charge of 0, the search for a trapped electron found only one that has at most a quarter of its orbital on any one atom, and whose depth this method can't give. It isn't known whether the defect can turn negative.", "Counting from the valence-band top, the study from r²SCAN+rVV10's energies, in the same gap, has (+1/0) at 0.94 eV.", "At a charge of +1, it has 4 Se at 2.54 to 2.61 Å, where In had 4 Se at 2.55 to 2.63 Å.", "These further numbers aren't settled. By HSE06's own states, at +1, 0 and −1, (+1/0) lies 0.13 eV inside the conduction band."]}, "run_times": {"this_property": ["Our DFT code, r²SCAN single point, 2 runs (6 atoms): 14 s (64 k-points) and 22 s (243 k-points) on 4 vCPUs (AMD EPYC).", "Our DFT code, r²SCAN single point with band energies (6 atoms, 144 k-points, bands at 283 k-points): 15 s on 16 vCPUs (AMD EPYC).", "Our DFT code, r²SCAN single point with band energies, 2 runs (6 atoms): 9 s (135 k-points, bands at 4 k-points) and 14 s (144 k-points, bands at 10 k-points) on 4 vCPUs (AMD EPYC).", "Our DFT code, HSE06 single point with band energies (6 atoms, 135 k-points, bands at 1 k-point): 85 s on 16 vCPUs (AMD EPYC).", "Our DFT code, HSE06 single point (6 atoms, 135 k-points): 72 s on 16 vCPUs (AMD EPYC).", "Our DFT code, r²SCAN DFPT permittivity and Born charges with their ground state (6 atoms, 48 k-points): 2.8 min on 4 vCPUs (AMD EPYC).", "Our DFT code, r²SCAN DFPT Γ-point phonons with their ground state (6 atoms, 48 k-points): 4.2 min on 16 vCPUs (AMD EPYC).", "pydefect, finite-size charge corrections, 18 runs: 2 to 3 s each on 4 vCPUs, summing to 42 s.", "Its runs, timed or not, include those on the perfect crystal, and the semilocal search for the defect's structures."]}}